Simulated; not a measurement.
{"formula": "NiIrAsO6", "space_group": "P-31c", "property": "band gap", "method": {"name": "HSE06, without phonons or spin–orbit coupling", "program": "dft", "known_error": "In our tests on 44 magnetic insulators of 3d metals, HSE06 missed the measured gap, mostly an edge of absorption, by 0.7 eV on average, and was usually too wide."}, "notes": ["The least direct gap is taken within one spin.", "HSE06's band edges were sought on its k-mesh, at points where the ground state's bands lie at or near their edges, and where its own levels pointed to a narrower gap. So a place that symmetry doesn't fix is usually taken from those bands, and is only rough.", "HSE06 with spin–orbit coupling isn't set up here for magnets.", "Spin–orbit coupling, which is left out, may change this gap.", "An atomic sphere holds only a third to three quarters of a 4d or 5d ion's spin.", "Coordinates of k are in the reciprocal axes of the conventional cell.", "The remaining notes are on the crystal's structure and ground state.", "The magnetic orders were compared without spin–orbit coupling, which is strong on Ir, and can change which is lowest.", "r²SCAN+U can choose the wrong magnetic order, or give one to a crystal that really has none."], "caution": "Some of these results are doubtful; see the notes after them.", "structure": {"cell": {"a": 4.964, "c": 8.649}, "sites": [["Ni", "2b", 0, 0, 0], ["Ir", "2c", "1/3", "2/3", 0.25], ["As", "2d", "2/3", "1/3", 0.25], ["O", "12i", 0.0166, 0.3611, 0.6334]], "relaxed_in": "r²SCAN+U (U = 2.4 eV on Ni)", "starting_structure": "a calculated one from the Alexandria database"}, "values": {"band_gap_eV": 0.47, "gap_type": "indirect", "valence_top_at": "near k = (0.33, 0.33, 0.17)", "conduction_bottom_at": "M", "least_direct_gap_eV": 0.57, "least_direct_gap_at": "near k = (0.36, 0.28, 0.22)", "band_gap_with_spin_orbit_eV": null, "sizes_of_the_largest_moments_within_atomic_spheres_μB": {"Ni": 1.72, "Ir": 0.84}}, "ground_state": {"method": "r²SCAN+U", "program": "dft", "energy_above_hull_meV_per_atom": 77, "band_gap_eV": 0.0, "band_gap_with_spin_orbit_eV": 0.0, "magnetic_order": "ferrimagnetic"}, "notes_on_the_results": {"notes": ["Those differ slightly, which adds to the error of any difference between the runs, and can by itself fail a check.", "Both edges belong to the spin of the positive moments.", "HSE06 can hold up moments and open a false gap in a compound of a 4d or 5d metal that is really a metal, as many ruthenates and molybdates are.", "The remaining notes are on the crystal's structure and ground state.", "The Ir ions lie on a symmetry axis and, by a rough count from the net moment, may have their d level partly filled, and no run started from a Jahn–Teller distortion that alternates from ion to ion. So r²SCAN+U could have missed a gap that needs such a distortion, or an order of the orbitals or charges.", "The crystal comes out as a metal with its U, which suits insulators: a U favours moments, and an order of charges or orbitals that would open a gap can be missed.", "Spin–orbit coupling takes the ground state's density of states at the Fermi level from 0.14 to 0.11 per eV per atom."]}, "run_times": {"this_property": ["HSE06 single point with band energies, 4 runs (18 atoms, 96 k-points, spin-polarised): from 99 s (bands at 6 k-points) to 2.4 min (bands at 11 k-points) on 16 vCPUs (AMD EPYC), summing to 8.2 min.", "PBEsol+U single point, 2 runs (18 atoms, 18 k-points, spin-polarised): 8 to 9 s each on 4 vCPUs (AMD EPYC).", "PBEsol+U search for the lowest filling of the orbitals (18 atoms, 18 k-points, spin-polarised, light settings): 78 s on 4 vCPUs (AMD EPYC).", "PBEsol+U single point, 4 runs (18 atoms, 18 k-points, spin-polarised): 8 to 14 s each on 4 vCPUs (AMD EPYC), summing to 45 s.", "Together these used 2.4 vCPU-hours."]}}